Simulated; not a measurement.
{"formula": "Tl3PaTe4", "space_group": "Cmmm", "property": "band gap", "method": {"name": "HSE06, without phonons or spin–orbit coupling, but for the values that name the coupling", "program": "dft", "known_error": "In our three tests on gaps that end in an empty f level, HSE06 without spin–orbit coupling lay 0 to 1.1 eV above the measured optical gap."}, "notes": ["HSE06's band edges were sought on its k-mesh, at points where the ground state's bands lie at or near their edges, and where its own levels pointed to a narrower gap. So a place that symmetry doesn't fix is usually taken from those bands, and is only rough.", "The change that spin–orbit coupling makes to the gap is from HSE06 made self-consistent with it.", "Coordinates of k are in the reciprocal axes of the conventional cell.", "The remaining notes are on the crystal's structure and ground state.", "Few compounds of Pa have been made, so a missing competing phase is likelier than usual."], "caution": "Some of these results are doubtful; see the notes after them.", "structure": {"cell": {"a": 9.675, "b": 13.178, "c": 4.516}, "sites": [["Tl", "2a", 0, 0, 0], ["Tl", "4f", 0.25, 0.25, 0.5], ["Pa", "2b", 0.5, 0, 0], ["Te", "4h", 0.2842, 0, 0.5], ["Te", "4i", 0, 0.2776, 0]], "relaxed_in": "r²SCAN+rVV10", "starting_structure": "a calculated one from the Alexandria database"}, "values": {"band_gap_eV": 0.62, "gap_type": "indirect", "valence_top_at": "zone-boundary point k = (0, 1, 0)", "conduction_bottom_at": "near k = (0, 1, 0.42)", "least_direct_gap_eV": 0.97, "least_direct_gap_at": "zone-boundary point k = (0, 1, 0)", "band_gap_with_spin_orbit_eV": 0.4, "least_direct_gap_with_spin_orbit_eV": 0.72}, "ground_state": {"method": "r²SCAN+rVV10", "program": "dft", "energy_above_hull_meV_per_atom": 6, "band_gap_eV": 0.16, "band_gap_with_spin_orbit_eV": 0.0, "magnetic_order": "none"}, "notes_on_the_results": {"notes": ["In so narrow a gap the coupling may have inverted the bands, which this calculation doesn't check.", "The remaining notes are on the crystal's structure and ground state.", "Spin–orbit coupling takes the ground state's density of states at the Fermi level from 0.00 to 0.45 per eV per atom."]}, "run_times": {"this_property": ["HSE06 single point with band energies, 6 runs (8 atoms): from 44 s (16 k-points, bands at 2 k-points) to 3.0 min (54 k-points, bands at 6 k-points) on 16 vCPUs (Intel Xeon), summing to 11 min.", "HSE06 single point, 3 runs (8 atoms): from 27 s (16 k-points) to 61 s (45 k-points) on 16 vCPUs (Intel Xeon), summing to 2.4 min.", "HSE06+SOC single point with band energies, 2 runs (8 atoms, 45 k-points): 4.5 min (bands at 3 k-points) and 5.6 min (bands at 5 k-points) on 32 vCPUs (Intel Xeon).", "Together these used 9.0 vCPU-hours."]}}